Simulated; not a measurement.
{"formula": "Ta2Co21B6", "space_group": "Fm-3m", "property": "magnetic ground state among collinear orders", "method": {"name": "r²SCAN", "program": "dft", "known_error": "On metals of V to Ni other than oxides and halides in our tests, it told rightly whether a magnet has a net moment or is an antiferromagnet in 82 of 96, made strong magnets' net moments 14% too large on average, and gave moments to 13 of 22 that have no magnetic order. Its competing phases and elements may have used one too. Put on one zero, their energies agreed within 0.13 meV per atom in nine of ten, but about one magnetic run in fifty ended in another state."}, "notes": ["The moments are spins alone, and a site's is that within a sphere whose radius is about 0.4 of its atom's shortest bond.", "A label such as Co1 counts that element's sites, in the structure's order.", "The values with spin–orbit coupling rest on a further run, with no atom moved and the spins started along c. All the others leave it out.", "Moments that are too large can reverse the polarisation's sign, as they do in iron.", "r²SCAN puts the magnetic metals Cr, Fe and Co too low in energy beside many of their compounds, so one that has been made can seem unstable, most of all where that element is among its competing phases.", "In our tests r²SCAN made most magnetic metals' net moments too large, a few by over half. A weak moment can be several times too large, and even a large one may not be real."], "caution": "Some of these results are doubtful; see the notes after them.", "structure": {"cell": {"a": 10.45}, "sites": [["Ta", "8c", 0.25, 0.25, 0.25], ["Co", "4a", 0, 0, 0], ["Co", "32f", 0.3836, 0.3836, 0.3836], ["Co", "48h", 0, 0.1714, 0.1714], ["B", "24e", 0.2745, 0, 0]], "relaxed_in": "r²SCAN", "starting_structure": "a calculated one from the Materials Project"}, "values": {"magnetic_order": "ferromagnetic", "kind_of_order_is_decided_in_this_method": true, "net_moment_μB_per_formula_unit": 24.85, "magnetisation_T": 1.01, "site_moments_μB": {"Ta": -0.2, "Co1": 2.11, "Co2": 0.75, "Co3": 1.61, "B": -0.07}, "spin_polarisation_at_fermi_level_percent": -40, "with_spin_orbit": {"sizes_of_spin_moments_μB": {"Ta": 0.19, "Co": {"from": 0.7, "to": 2.09}}, "net_spin_moment_μB_per_formula_unit": 24.34}, "without_it_on_the_same_k_points": {"sizes_of_spin_moments_μB": {"Ta": 0.2, "Co": {"from": 0.7, "to": 2.1}}, "net_spin_moment_μB_per_formula_unit": 24.35}, "list_of_orders": [{"order": "parallel spins", "energy_meV_per_magnetic_atom": 0}, {"order": "spins opposed in none of the Co3–Co3 pairs at 2.32 Å, none of the Co2–Co2 pairs at 2.43 Å, all of the Co1–Co3 pairs at 2.53 Å and all of the Co1–Co2 pairs at 4.36 Å", "energy_meV_per_magnetic_atom": 18.1}, {"order": "spins opposed in none of the Co3–Co3 pairs at 2.32 Å, half of the Co2–Co2 pairs at 2.43 Å, half of the Co1–Co3 pairs at 2.53 Å and 1/4 of the Co1–Co2 pairs at 4.36 Å", "energy_meV_per_magnetic_atom": 67}]}, "ground_state": {"method": "r²SCAN", "program": "dft", "energy_above_hull_meV_per_atom": 10}, "notes_on_the_results": {"notes": ["By their coarse meshes of k-points, the list's energies can be several meV off.", "The polarisation is averaged over about 0.1 eV, and is negative since it favours the minority spin.", "This is the lowest state found from ten collinear starts. The list's distances and energies, per Co, are from rougher runs with fewer k-points, on the structure relaxed from parallel spins. With the two compared states relaxed and with the full k-points, the best other state lies 17.7 meV per Co higher. The list leaves out further states, from +73 up."]}}